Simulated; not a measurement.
{"formula": "ScMg4Zr2", "space_group": "I4/mmm", "property": "magnetic ground state among collinear orders", "method": {"name": "r²SCAN", "program": "dft", "known_error": "On metals with no moment on V to Ni or in an f shell in our tests, it told rightly whether a magnet has a net moment or is an antiferromagnet in 4 of 7, gave moments to 7 of 18 that have no magnetic order, and made weak magnets' moments several times too large. Its competing phases and elements may have used any of our builds. Put on one zero, their energies agreed within 0.13 meV per atom in nine of ten, but about one magnetic run in fifty ended in another state."}, "notes": ["The moments are spins alone, and a site's is that within a sphere whose radius is about 0.4 of its atom's shortest bond.", "The polarisation is averaged over about 0.1 eV.", "r²SCAN can give a metal moments that are too large, or that the real one lacks, and can choose the wrong order."], "caution": "Some of these results are doubtful; see the notes after them.", "values": {"magnetic_order": "ferromagnetic", "kind_of_order_is_decided_in_this_method": false, "net_moment_μB_per_formula_unit": 0.58, "magnetisation_T": 0.043, "site_moments_μB": {"Sc": 0.28, "Zr": 0.07}, "spin_polarisation_at_fermi_level_percent": 26}, "structure": {"cell": {"a": 3.185, "c": 31.51}, "sites": [["Sc", "2a", 0, 0, 0], ["Mg", "4e", 0, 0, 0.1404], ["Mg", "4e", 0, 0, 0.4285], ["Zr", "4e", 0, 0, 0.2853]], "relaxed_in": "r²SCAN", "starting_structure": "a calculated one from the Alexandria database"}, "ground_state": {"method": "r²SCAN", "program": "dft", "energy_above_hull_meV_per_atom": 15}, "notes_on_the_results": {"notes": ["A rougher run with slight opposed spins ended close enough in energy to parallel spins that those may not be the lowest, so the kind of order isn't decided.", "By their coarse meshes of k-points, the list's energies can be several meV off.", "The crystal's relaxation began in space group C2/m with 7 atoms in the primitive cell, and ended within 0.03 Å of the higher symmetry of space group I4/mmm.", "This is the lowest state found from 22 collinear starts. The list's distances and energies, per Sc, are from rougher runs with fewer k-points, on one structure from earlier in the search, far from the final one. With the two compared states relaxed and with the full k-points, the best other state of this shape lies 722 meV per Sc higher. One rougher run, whose opposed spins are slight within the atomic spheres, ended 17.9 meV per Sc above parallel spins, and isn't counted among the other states. So parallel spins may lead by less or not at all."]}}